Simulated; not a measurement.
{"formula": "Ba2Ag(BO3)2", "space_group": "C2/m", "property": "electric field gradients and quadrupole couplings", "method": {"name": "r²SCAN", "program": "dft", "known_error": "In our tests on 74 crystals, none a known magnet or with a U, 83 quadrupole couplings lay typically 10% from the measured ones, but small ones can be far off, and in four salts with nearly degenerate d orbitals Fe's Mössbauer splittings were mostly 1.6 to 3 times too large."}, "notes": ["The gradients are for atoms at rest. Vzz is the tensor's principal value of largest size. A coupling is the size of eQVzz/h, for the isotope's tabulated quadrupole moment Q (Stone, IAEA, INDC(NDS)-0833, 2021). A site's number counts its element's sites in the structure's order.", "The gradients are those of the magnetic state, whose order, uneven filling of the orbitals or slight distortion can give a site a gradient or an asymmetry that the structure's symmetry forbids. Where it makes a site's atoms differ, the largest is given. An NQR line leaves out the hyperfine field of that order, which would split it.", "The remaining notes are on the crystal's structure and ground state.", "r²SCAN can choose the wrong magnetic order, or give one to a crystal that really has none."], "caution": "Some of these results are doubtful; see the notes after them.", "values": {"sites": {"Ag": {"Vzz_1e21_V_per_m2": 10.3, "asymmetry": 0.46}, "Ba": {"Vzz_1e21_V_per_m2": 8.41, "asymmetry": 0.17, "isotope": "137Ba", "quadrupole_coupling_size_MHz": 48.0, "highest_NQR_line_MHz": 24.1}, "B": {"Vzz_1e21_V_per_m2": 2.65, "asymmetry": 0.28, "Vzz_axis": "at 89° to its shortest bond (to O)", "isotope": "11B", "quadrupole_coupling_size_MHz": 2.6, "highest_NQR_line_MHz": 1.32}, "O1": {"Vzz_1e21_V_per_m2": -5.78, "asymmetry": 0.56, "isotope": "17O", "quadrupole_coupling_size_MHz": 3.58, "highest_NQR_line_MHz": 1.02}, "O2": {"Vzz_1e21_V_per_m2": 7.41, "asymmetry": 0.99, "isotope": "17O", "quadrupole_coupling_size_MHz": 4.59, "highest_NQR_line_MHz": 1.22}}}, "structure": {"cell": {"a": 10.589, "b": 5.175, "c": 6.362, "beta": 115.42}, "sites": [["Ag", "2a", 0, 0, 0], ["Ba", "4i", 0.1963, 0, 0.7003], ["B", "4i", 0.481, 0, 0.2366], ["O", "4i", 0.3405, 0, 0.1606], ["O", "8j", 0.0594, 0.2729, 0.2813]], "relaxed_in": "r²SCAN", "starting_structure": "a calculated one from the Open Quantum Materials Database"}, "ground_state": {"method": "r²SCAN", "program": "dft", "energy_above_hull_meV_per_atom": 0, "magnetic_order": "antiferromagnetic"}, "notes_on_the_results": {"notes": ["By Löwdin's projections, B's p orbital along the axis of Vzz holds 0.55 electrons, and the two across it 0.65 each on average. These counts move charge from anions to cations, so they compare only between sites with like neighbours, and to about 0.03 electron. In our tests an imbalance of under 0.2 electron followed the gradient poorly.", "Where the asymmetry is near 1, Vzz's sign and axis say little.", "The remaining notes are on the crystal's structure and ground state.", "Without a U, the gap in r²SCAN of a compound with moments on an open d shell can be several times too narrow."]}, "run_times": {"this_property": ["r²SCAN single point with electric field gradients (22 atoms, 126 k-points, spin-polarised): 69 s on 16 vCPUs (AMD EPYC).", "r²SCAN single point (22 atoms, 126 k-points, spin-polarised): 71 s on 16 vCPUs (AMD EPYC).", "Together these used 37 vCPU-minutes."]}}